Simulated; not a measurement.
{"formula": "Ba10TiRu4O20", "space_group": "Fmm2", "property": "lattice thermal conductivity", "of": {"temperature_K": 300}, "method": {"name": "the phonons' Boltzmann equation with three-phonon, four-phonon and isotope scattering but none by electrons or spins, and wave-like tunnelling between branches, on forces from r²SCAN", "program": "The DFT code, phono3py 4.13 and FourPhonon 1.3, with our own scripts for the force constants", "known_error": "Our test against measurement left out runs that failed such a check."}, "notes": ["The crystal is taken as perfectly ordered, and any mixing of its elements on one kind of site, as in a solid solution, would usually lower the conductivity, and greatly if their masses differ widely.", "This cell is nearly made up of copies of a smaller one, whose branches it folds together, so tunnelling's share isn't settled. In our test, on structures that a learned potential relaxed and with its forces, practically pure MgO, Si and AlN in cells of 16 to 64 atoms got 11 to 25% less conductivity than in their own cells, and up to 22% of it counted as tunnelling, against under 1%.", "An element's sites are numbered in the order in which the structure lists them.", "The supercells' electrons are smeared by 0.2 eV, which weakens any anomaly that comes from the Fermi surface.", "Wavevectors q are in the reciprocal axes of the conventional cell.", "The remaining notes are on the crystal's structure and ground state.", "Without a U, r²SCAN can turn an insulating oxide or halide with moments into a metal.", "r²SCAN can give a metal moments that are too large, or that the real one lacks, and can choose the wrong order."], "caution": "Some of these results are doubtful; see the notes after them.", "structure": {"cell": {"a": 5.665, "b": 66.836, "c": 5.667}, "sites": [["Ba", "8c", 0, 0.0289, 0.0019], ["Ba", "8c", 0, 0.0709, 0.4999], ["Ba", "8c", 0, 0.129, 0.5], ["Ba", "8c", 0, 0.171, 1], ["Ba", "8c", 0, 0.229, 1], ["Ti", "4a", 0, 0, 0.5107], ["Ru", "8c", 0, 0.1, 1], ["Ru", "8c", 0, 0.2, 0.5], ["O", "8c", 0, 0.0296, 0.4933], ["O", "8c", 0, 0.0694, 1], ["O", "8c", 0, 0.1306, 1], ["O", "8c", 0, 0.1694, 0.5], ["O", "8c", 0, 0.2306, 0.5], ["O", "8d", 0.247, 0, 0.7425], ["O", "16e", 0.25, 0.0999, 0.25], ["O", "16e", 0.25, 0.2, 0.25]], "relaxed_in": "r²SCAN", "starting_structure": "a guess, made by putting other elements into another crystal's structure, and relaxing or resizing it with learned potentials"}, "values": {"conductivity_W_per_m_K": null}, "ground_state": {"method": "r²SCAN", "program": "dft", "energy_above_hull_meV_per_atom": 3, "magnetic_order": "ferromagnetic", "kind_of_order_is_decided_in_this_method": false}, "notes_on_the_results": {"notes": ["The conductivity isn't settled, since the fitted force constants miss the cubic forces by 26.6%, where the limit is 25%. That is a failure of the fit, which in a magnet or a metal can come of the electrons changing their state as the atoms move.", "The solution itself came to 4.66 W/(m K), as a mean over directions. That and the figures below may be far off, and count as no values. The force constants were fitted to the forces in 70 randomly displaced supercells, without the long-range forces of Born charges, which need a gap.", "By direction, the solution came to 5.24 W/(m K) along a, 3.61 along b and 5.15 along c. These values by direction aren't settled, since the mesh of phonons is too coarse for them.", "The forces are those of the ferromagnetic state that was calculated, at 0 K. Heat that the spins carry is left out, and so is their scattering of phonons. That scattering would lower the lattice's part, above all where the spins are disordered. In r²SCAN the crystal has no gap, or one of under 0.1 eV. Heat that electrons carry, which is most of a good metal's, is left out, and so is their scattering of phonons. In our test, InAs, InSb and black phosphorus, whose calculated gaps are under 0.1 eV, came within 13% of their measured conductivities. Cu, TiC and θ-TaN came within 15% of the lattice's part in published calculations that have that scattering, but W was 4 times as high. Al was about 2 to 3.5 times as high as published even without it. TiN, HfN, TaC and NbC, which were checked for their high values, were 4 to 9 times as high as published lattice parts.", "The heat capacity is 2.32 MJ/(m³ K). In displacements as large as classical thermal motion's, the cubic forces are 17% of the harmonic ones. The strongest bonds set that figure, which says little of a loosely held atom. Over all the modes, most of which carry little heat, the phonons' widths are on average 2.7% of their frequencies. Four-phonon collisions make 4% of the scattering of those that carry the heat.", "Half of the heat is carried by phonons below 63 cm⁻¹, and nine tenths below 222, in a spectrum that reaches 737. Half is carried by free paths of over 27 nm, in modes that hold 1.2% of the heat capacity. Half is carried by phonons that are faster than 2.5 km/s, and half by those that live longer than 10 ps. These medians follow whichever modes still carry the heat, so more scattering can raise them.", "By frequency, in steps of 50 cm⁻¹ from zero, the shares of the heat are 37, 37, 6, 7, 5, 2 and 2%, with 4% above 350. By branch, counted from the lowest at each wavevector, the first 6 carry 14, 9, 8, 6, 4 and 4%, and the other 99 together 54%.", "These are the 8 modes with the largest shares of the heat on this mesh of 300 wavevectors, each with its number of equivalent wavevectors, its frequency, speed and lifetime, and their joint share: branch 1 at q = (0, 1/3, 0), ×2, 4 cm⁻¹, 2.5 km/s, 2,500 ps, 2.2%; branch 3 at q = (0, 1/3, 0), ×2, 9 cm⁻¹, 5.3 km/s, 450 ps, 1.8%; branch 2 at q = (0, 1/3, 0), ×2, 4 cm⁻¹, 2.5 km/s, 1,900 ps, 1.8%; branch 1 at q = (1/5, 1/3, 0), ×4, 30 cm⁻¹, 2.7 km/s, 31 ps, 1.5%; branch 9 at q = (0, 2/3, 1/5), ×4, 63 cm⁻¹, 4.2 km/s, 13 ps, 1.5%; branch 9 at q = (0, 1/3, 1/5), ×4, 62 cm⁻¹, 4.1 km/s, 12 ps, 1.5%; branch 3 at q = (0, 2/3, 0), ×2, 17 cm⁻¹, 2.4 km/s, 150 ps, 1.3%; branch 1 at q = (0, 1/3, 1/5), ×4, 29 cm⁻¹, 2.5 km/s, 25 ps, 1.2%. The modes nearest Γ also stand for the longer waves that the mesh misses, so their shares, and those of the lowest frequencies, depend on the mesh.", "It would be 4% higher without four-phonon scattering, the same with one isotope of each element, and 2% lower by relaxation times, which treat every collision as resisting the flow. Tunnelling between modes gives 12% of it, or 0.55 W/(m K), which is left out of the shares of the heat above. Our own correction for the longest sound waves, which phono3py's mesh samples poorly, has taken 32% off the conductivity. In grains of 100 nm, whose walls scatter every phonon, it is 3.51 W/(m K), or 75% as much. That includes 0.54 W/(m K) of tunnelling, which was calculated again with the walls' scattering added to the modes' widths. Of the heat in those grains, tunnelling aside, half is carried below 73 cm⁻¹ and nine tenths below 250, and the lowest three branches carry 24%. Tunnelling isn't calculated again for the mean values without four-phonon scattering and with one isotope of each element, but is held at 0.55 W/(m K).", "By the fitted force constants, the lowest optical mode at Γ is 24 cm⁻¹, moving the atoms mostly along a, with 62% of its kinetic energy on Ba (25% on Ba3 and 18% on Ba2), 23% on Ru (17% on Ru1) and 15% on O; and the lowest mode of the waves that double the cell, at the zone-boundary point q = (0, 1, 0), is 12 cm⁻¹, moving the atoms mostly along a, with 62% of its kinetic energy on Ba (24% on Ba5 and 21% on Ba4), 23% on Ru (17% on Ru2) and 15% on O. Under 40 cm⁻¹ the fit can be off by tens of cm⁻¹, and can hide a weak instability. A mode can be low because its atoms are heavy, so these shares needn't show which atom is held most loosely.", "In its harmonic spectrum, by frozen waves, a mode at Γ or on the zone's boundary is too soft, beside the calculation's noise, to be sure of its frequency or that it's real.", "The remaining notes are on the crystal's structure and ground state.", "The magnetic order is undecided, since the lowest states are too close to rank with confidence.", "The ground state leaves out spin–orbit coupling, which is strong on Ru, and can change or remove the moments, and with them the order and any gap."]}, "run_times": {"this_property": ["Drawing of randomly displaced supercells: 6 s on 4 vCPUs (AMD EPYC).", "r²SCAN single point, 74 runs (spin-polarised): from 2.1 min (105 atoms, 12 k-points) to 16 min (175 atoms, 12 k-points) on 16 vCPUs, summing to 8.8 h.", "phono3py and FourPhonon, phonon Boltzmann transport with three-phonon scattering and randomly sampled four-phonon processes, after a fit of force constants to given forces (35 atoms, 300 three-phonon q-points): 29 min on 16 vCPUs (AMD EPYC).", "Together these used 149 vCPU-hours."]}}